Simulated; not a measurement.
{"title": "Infrared bands before and after a step. H* + H* → H₂(g), at the two atoms of one dimer (Si–H and Ge–H) on Si(001)-2×1", "sort": "recombinative desorption", "process": "epitaxy on Si from the vapour, or its doping, pretreatment or contamination", "equation": "H* + H* → H₂(g)", "surface": "Si(001)-2×1: rows of dimers, eight to a cell. It is clean but for the reacting site. The site is the two atoms of one dimer (Si and Ge), which each bear H. In the equation, * marks a group on the surface.", "series": [{"series": "recombinative desorption, as the site's atoms change (reaction: H* + H* → H₂(g); crystal: Si; face: (001)-2×1; cover of the other sites: none; site: the two atoms of one dimer)", "what_changes": "the site's atoms", "here": "at the two atoms of one dimer (Si–H and Ge–H)"}, {"series": "recombinative desorption, as the reaction changes (crystal: Si; face: (001)-2×1; cover of the other sites: none; site: the two atoms of one dimer; site's atoms: Si and Ge)", "what_changes": "the reaction", "here": "H* + H* → H₂(g), at the two atoms of one dimer (Si–H and Ge–H)"}, {"series": "recombinative desorption, as the crystal changes (reaction: H* + H* → H₂(g); face: (001)-2×1; cover of the other sites: none; strain: that of growth on Si; at the two atoms of one dimer (Si–H and Ge–H))", "what_changes": "the crystal", "here": "Si"}, {"series": "recombinative desorption, as the face changes (reaction: H* + H* → H₂(g); crystal: Si; cover of the other sites: none; site's atoms: Si and Ge)", "what_changes": "the face", "here": "(001)-2×1, at the two atoms of one dimer (Si–H and Ge–H)"}, {"series": "recombinative desorption, as the cover of the other sites changes (reaction: H* + H* → H₂(g); crystal: Si; face: (001)-2×1; at the two atoms of one dimer (Si–H and Ge–H))", "what_changes": "the cover of the other sites", "here": "none"}, {"series": "recombinative desorption, as the site changes (reaction: H* + H* → H₂(g); crystal: Si; face: (001)-2×1; cover of the other sites: none; site's atoms: Si and Ge)", "what_changes": "the site", "here": "at the two atoms of one dimer (Si–H and Ge–H)"}], "method": {"structures": "The slab has 7 atomic layers, and was built at the bulk's r²SCAN+rVV10 lattice constants. Its lowest two layers are held, as is the underside's ending of H. The top's reconstruction and cover were chosen, and weren't tested against others. A learned potential (or in a few steps a rule) proposed the step's product, and r²SCAN+rVV10 in our DFT code relaxed it and the surface before the step. Lower forms may exist. The periodic cell is 15.37 by 15.37 Å at 90°, with about 10 Å of vacuum along z. For this record each method relaxed all but the 64 held atoms again, in that same cell, by our quasi-Newton optimiser on VASP's forces, to 0.015 eV/Å unless a doubt says otherwise.", "dft": "Plane-wave PAW DFT in VASP 6.6.1, with a cutoff of 520 eV, the single k-point (0.25, 0.25), Gaussian smearing of 0.02 eV, a dipole correction, and no spin unless a note says so. A value is r²SCAN+rVV10's unless it names another method.", "vibrations": "Each method's force constants are from central differences of its forces, at ±0.03 Å, or ±0.015 Å for an H on C, N, O, F or another H. Only the atoms whose positions are listed move: the added and the reacting groups, some other groups whose bond to H the step stretches, shortens or turns, and some of the atoms that hold them. The others are held in place, and atoms that a translation of the slab relates share their constants.", "bands": "A band gathers nearby modes with one assignment, and gives their summed intensity and their mean wavenumber, weighted by the intensities of r²SCAN+rVV10's modes. Another method's modes, and those with every moving H replaced by D, are matched by overlap, and left out where that is poor. Modes under 300 cm⁻¹ aren't given, nor the slab's own, nor most that are dark because like groups move out of phase. A band's coupling is the kinetic energy that the held neighbours would have as free masses, as a share of its own. It's stated from 4%, where the band is less sure, and the band is left out from 8%, or from 30% for a ligand's own motion. Some that are given still lie among the slab's own phonons, and would mix with them.", "assignments": "Our code makes the assignments, by each bond's share of the potential energy and the bends' kinetic energies. Shares are rough for bends, and for bonds in a ring or a bridge, so a name with a share under half is unsure too. “On” lists a group's bonded neighbours, and a dash says nothing of a bond's order. A force constant is the Cartesian one between the bond's two atoms, along the bond, and not a valence one.", "intensities": "An intensity is the usual double-harmonic one, per mole of cells, for only the named directions of the field. The normal one is from the slope of the whole cell's dipole, so it includes the slab's screening, and is that for a field in the vacuum. That slope is found from the forces in fields of ±0.1 V/Å. The in-plane one sums both directions, from PBEsol's Born charges by perturbation theory, with no dipole correction. These are rough on so few k-points, and what their sum misses zero by is taken off the slab's own heavy atoms. ", "anharmonicity": "“With anharmonicity” is an estimate for stretches of H, which takes each bond as a Morse oscillator whose exponent is from DFT's forces at ±0.06 Å, with one exponent for all of a carbon's H. It's rough for hydrogen-bonded groups."}, "known_errors": ["Against 31 measured bands of groups on semiconductors, r²SCAN+rVV10's wavenumbers (with anharmonicity for stretches of H, and otherwise harmonic) are a median 0.6% off, or 12 cm⁻¹, with 12 too high. 30 are within 6%, and the worst is 7% off. Of 23 differences of 20 cm⁻¹ or more between like bands, 23 have the right sign, and their median error is 30%. That passed our marks, which were a median of 2.5%, nine in ten within 6%, four signs in five, and differences to 50%.", "Intensities weren't checked on surfaces. In 21 measured bands of 8 small gases, r²SCAN+rVV10's are a median 18% off, and lie between 0.7 and 1.6 times the measured ones, which are themselves unsure by 10 to 20%.", "On 10 structures, letting one more shell of atoms move moved the bands above 1200 cm⁻¹ by a median of under 0.1% (at most 0.9%), and moved or split the lower ones by a median 0.7% (at most 7.4%). The former's intensities of over 10 km/mol changed by a median of under 1% (at most 87%).", "On 10 structures, a cutoff of 800 eV with finer grids (or on a metal a finer k-mesh and semicore shells) moved the bands above 1200 cm⁻¹ by a median 0.4% (at most 0.9%), and moved or split the lower ones by a median 0.2% (at most 2.1%). The former's intensities of over 10 km/mol changed by a median 3% (at most 25%).", "Wavenumbers are unscaled, and are for this one structure at rest, with its periodic images moving in phase. Overtones, Fermi resonances, line widths, temperature, other conformers and sites, and coupling to groups that are held are all left out."], "before_the_step": {"moving_atoms": "GeSiH₂", "modes_given": "6 of 12", "bands": [{"assignment": "Si–H stretch of SiH on Ge and two Si", "at": "Si11", "modes": 1, "harmonic_per_cm": {"r²SCAN+rVV10": 2171, "rev-vdW-DF2": 2092, "PBEsol": 2104}, "with_anharmonicity_per_cm": 2091, "harmonic_with_D_per_cm": 1562, "normal_intensity_km_per_mol": {"r²SCAN+rVV10": 15, "rev-vdW-DF2": 15, "PBEsol": 12}, "in_plane_intensity_km_per_mol": {"PBEsol": 22}, "bond_Å": {"r²SCAN+rVV10": 1.49, "rev-vdW-DF2": 1.503, "PBEsol": 1.505}, "force_constant_eV_per_Å2": 16.4}, {"assignment": "Ge–H stretch of GeH on three Si", "at": "Ge12", "modes": 1, "harmonic_per_cm": {"r²SCAN+rVV10": 2075, "rev-vdW-DF2": 1981, "PBEsol": 2009}, "with_anharmonicity_per_cm": 1995, "harmonic_with_D_per_cm": 1477, "normal_intensity_km_per_mol": {"r²SCAN+rVV10": 18, "rev-vdW-DF2": 19, "PBEsol": 16}, "in_plane_intensity_km_per_mol": {"PBEsol": 24}, "bond_Å": {"r²SCAN+rVV10": 1.538, "rev-vdW-DF2": 1.554, "PBEsol": 1.547}, "force_constant_eV_per_Å2": 15.1}, {"assignment": "bend of SiH on Ge and two Si", "at": "Si11", "modes": 2, "harmonic_per_cm": {"r²SCAN+rVV10": 623, "rev-vdW-DF2": 595, "PBEsol": 588}, "range_per_cm": [607, 627], "harmonic_with_D_per_cm": 458, "normal_intensity_km_per_mol": {"r²SCAN+rVV10": 0.1, "rev-vdW-DF2": 0.1, "PBEsol": 0.1}, "in_plane_intensity_km_per_mol": {"PBEsol": 980}}, {"assignment": "bend of GeH on three Si", "at": "Ge12", "modes": 2, "harmonic_per_cm": {"r²SCAN+rVV10": 564, "rev-vdW-DF2": 537, "PBEsol": 533}, "range_per_cm": [557, 565], "harmonic_with_D_per_cm": 403, "normal_intensity_km_per_mol": {"r²SCAN+rVV10": 0.1, "rev-vdW-DF2": 0.1, "PBEsol": 0.1}, "in_plane_intensity_km_per_mol": {"PBEsol": 370}}], "agreement": "rev-vdW-DF2's wavenumbers lie a mean 4.4% below r²SCAN+rVV10's, and it agrees on the order of 2 of 2 pairs of bands 20 to 200 cm⁻¹ apart. PBEsol's wavenumbers lie a mean 4.3% below r²SCAN+rVV10's, and it agrees on the order of 2 of 2 pairs of bands 20 to 200 cm⁻¹ apart.", "positions_Å": "Si11 8.45 7.69 13.76; Ge12 10.89 7.69 13.75; H145 7.86 7.69 15.13; H146 11.40 7.69 15.21"}, "difference_spectrum": {"about": "r²SCAN+rVV10's harmonic spectrum of the moving groups alone, after the step less before, for a field along the normal, with Gaussian lines 20 cm⁻¹ wide at half height. These are its largest peaks above 950 cm⁻¹ that come from the bands given, each as the km/mol of one line of the same height. A band that only shifts makes a loss beside a gain, though one of the two can be too low or too weak to be listed. Gases aren't included. Nor are any groups that were held, whose intensities can change by as much or more, as an adsorbate screens or turns them.", "peaks": [{"per_cm": 2171, "loss": 15, "mostly": "Si–H stretch of SiH on Ge and two Si"}, {"per_cm": 2075, "loss": 18, "mostly": "Ge–H stretch of GeH on three Si"}]}, "notes": ["No bands were calculated after the step, where the reacting site has only bare atoms."], "run_times": ["r²SCAN+rVV10 relaxation in VASP, after a rough warm-up in PBEsol (146 atoms): 1,060 s on 32 vCPUs (Intel Xeon).", "r²SCAN+rVV10 force constants and dipole derivatives by finite differences in VASP, after a rough warm-up in PBEsol (146 atoms): 7,265 s on 32 vCPUs (AMD EPYC).", "r²SCAN+rVV10 forces in two fields along the normal in VASP, after a rough warm-up in PBEsol (146 atoms): 1,017 s on 32 vCPUs (AMD EPYC).", "rev-vdW-DF2 relaxation in VASP, after a rough warm-up in PBEsol (146 atoms): 1,552 s on 16 vCPUs (Intel Xeon).", "rev-vdW-DF2 force constants and dipole derivatives by finite differences in VASP, after a rough warm-up in PBEsol (146 atoms): 6,925 s on 16 vCPUs (Intel Xeon).", "rev-vdW-DF2 forces in two fields along the normal in VASP, after a rough warm-up in PBEsol (146 atoms): 2,103 s on 16 vCPUs (Intel Xeon).", "PBEsol relaxation in VASP, after a rough warm-up in PBEsol (146 atoms): 623 s on 16 vCPUs (Intel Xeon).", "PBEsol force constants and dipole derivatives by finite differences in VASP, after a rough warm-up in PBEsol (146 atoms): 4,311 s on 16 vCPUs (AMD EPYC).", "PBEsol Born charges by perturbation theory in VASP, after a rough warm-up in PBEsol (146 atoms): 2,974 s on 16 vCPUs (Intel Xeon).", "PBEsol forces in two fields along the normal in VASP, after a rough warm-up in PBEsol (146 atoms): 579 s on 16 vCPUs (Intel Xeon)."]}